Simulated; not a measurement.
{"formula": "HfZrTa4", "space_group": "F-43m", "property": "plasma frequency and Fermi velocity", "method": {"name": "r²SCAN", "program": "The DFT code and BoltzTraP2 26.3.1", "known_error": "In our tests on 28 metals, its plasma frequencies missed the measured ones by 13% in the median and were mostly too high, most of all in the magnets Fe and FeSn, at 1.7 and 2.6 times the measured."}, "notes": ["BoltzTraP2 interpolated the bands from 969 irreducible k-points. The sums over the Fermi surface are at 300 K, without spin–orbit coupling. The plasma frequency is Drude's, unscreened. All electrons are taken to have one mean free path λ, which isn't calculated. Correlations that make electrons heavier are left out.", "These are the figures of the magnetic order that is given, and can change much with that order."], "caution": "The crystal's structure or ground state is in some doubt; see the notes after the results.", "values": {"plasma_frequency_eV": 4.17, "rms_fermi_velocity_1e5_m_per_s": 2.67, "resistivity_times_mean_free_path_1e-16_ohm_m2": 8.43, "spin_polarisation_of_current_percent": -6}, "structure": {"cell": {"a": 7.838}, "sites": [["Hf", "4a", 0, 0, 0], ["Zr", "4c", 0.25, 0.25, 0.25], ["Ta", "16e", 0.625, 0.625, 0.625]], "relaxed_in": "r²SCAN", "starting_structure": "a calculated one from the Alexandria database"}, "ground_state": {"method": "r²SCAN", "program": "dft", "energy_above_hull_meV_per_atom": 108, "magnetic_order": "ferromagnetic"}, "notes_on_the_results": {"notes": ["The mean plasma frequency is 2.86 eV for the majority spin and 3.04 eV for the minority spin, which add in squares. In these sums the two spins have 0.63 and 1.24 states per eV and atom, with root-mean-square velocities of 3.16 and 2.39 × 10⁵ m/s. With one relaxation time, the current's spin polarisation is 6%, in favour of the minority spin.", "The remaining notes are on the crystal's structure and ground state.", "Another structure of this formula, one from our own calculations in space group P-3m1, lies 34 meV per atom below the crystal.", "DFT often gives a metal weak moments that the real one lacks, so this one's may not be real."]}, "run_times": {"this_property": ["r²SCAN single point with band energies, 2 runs (6 atoms, 9×9×9 k-mesh, spin-polarised): 24 s (bands at 35 k-points) and 25 s (bands at 72 k-points) on 4 vCPUs (AMD EPYC).", "r²SCAN single point with band energies, 7 runs (6 atoms, 9×9×9 k-mesh, spin-polarised): from 14 s (bands at 165 k-points) to 28 s (bands at 320 k-points) on 16 vCPUs (AMD EPYC), summing to 2.5 min.", "BoltzTraP2, band interpolation and Boltzmann transport, 5 runs (6 atoms, 14 bands): from 12 s (35 irreducible k-points) to 26 s (969 irreducible k-points) on 4 vCPUs (AMD EPYC), summing to 75 s.", "Together these used 49 vCPU-minutes."]}}